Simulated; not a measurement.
{"formula": "La2Pd2In", "space_group": "P4/mbm", "property": "surface energy and work function", "of": {"face": "(1 1 0)", "terminations": ["half a plane of Pd, with La at 0.55 Å beneath it as cut", "half a plane of Pd, with La2Pd2 at 1.43 Å beneath it as cut"]}, "method": {"name": "r²SCAN on a slab", "program": "dft", "known_error": "In our r²SCAN tests, work functions were 0.2 eV too low on average and up to 0.7 (37 faces of 16 crystals), and five elements' mean surface energies within 21% of measurement; compounds' are untested."}, "notes": ["The surface stress is rough: in our test on one face of a metal, it went from 0.8 to 1.9 N/m with the mesh and the thickness.", "The cut leaves half of one plane on each side, and a face that ends in a whole plane can have very different values.", "The slab's two sides differ, so its energy and stress are their means, and any pair of numbers is in the order of the terminations.", "The slab is bare and stoichiometric. A learned potential (PET-OMat) chose its cut and starting positions, from which r²SCAN relaxed it, with its middle held. A reconstruction may have been missed, and no other thickness was tried."], "caution": "The crystal's structure or ground state is in some doubt; see the notes after the results.", "values": {"mean_surface_energy_J_per_m2": 1.09, "work_function_eV": [3.22, 3.56], "mean_tensile_surface_stress_averaged_over_directions_N_per_m": 0.8, "outer_atoms_move_out_from_slab_middle_A": [{"Pd": -0.23}, {"Pd": -0.22}]}, "structure": {"cell": {"a": 7.924, "c": 3.959}, "sites": [["La", "4g", 0.1768, 0.6768, 0], ["Pd", "4h", 0.3725, 0.8725, 0.5], ["In", "2b", 0, 0, 0.5]], "relaxed_in": "r²SCAN", "starting_structure": "a calculated one from the Materials Project", "slab": {"atoms": 60, "thickness_A": 16.8, "surface_cell": {"a": 7.92, "b": 11.21, "gamma": 90.0}}}, "ground_state": {"method": "r²SCAN", "program": "dft", "energy_above_hull_meV_per_atom": 0, "magnetic_order": "none"}, "notes_on_the_results": {"notes": ["The cut breaks 15.8 La–Pd (2.95 to 3.14 Å), 9.0 La–In (3.53 Å), 6.8 Pd–In (3.12 Å), 2.3 La–La (3.96 Å) and 1.1 Pd–Pd (2.86 Å) bonds per nm², for the two new faces together.", "Another cut of this face gives 1.05 J/m², as the mean of its two sides.", "The remaining notes are on the crystal's structure and ground state.", "Learned potentials relaxed some other structures of this formula and put them higher, and DFT didn't calculate them, so one may still be lower."]}, "run_times": {"this_property": ["The learned potential PET-OMat, first guess at the structure, which DFT may not use (10 atoms): 12 s on 4 vCPUs (AMD EPYC).", "The learned potential PET-OMat, screening and relaxations of candidate slabs, 3 runs (at most 112 atoms): from 41 s (1 face) to 2.8 min (10 faces) on 16 vCPUs (AMD EPYC), summing to 4.8 min.", "r²SCAN relaxation in a fixed cell, 5 runs (cell with vacuum): from 67 s (30 atoms, 40 k-points, 4 steps) to 2.6 min (60 atoms, 20 k-points, 5 steps) on 16 vCPUs (AMD EPYC), summing to 7.4 min.", "r²SCAN single point, 10 runs: from 21 s (10 atoms, 882 k-points) to 2.0 min (60 atoms, 35 k-points, cell with vacuum) on 16 vCPUs (AMD EPYC), summing to 8.2 min.", "Together these used 5.5 vCPU-hours.", "These runs were for 5 cuts of its faces together."]}}